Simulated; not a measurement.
{"formula": "Ba3PdAl10O20", "space_group": "C2/m", "property": "spin–orbit splittings at the band edges", "method": {"name": "r²SCAN with spin–orbit coupling", "program": "dft", "known_error": "In our tests on 11 semiconductors with no atom heavier than tellurium, r²SCAN's split-off energies were typically 5% under the measured ones (in Carrier and Wei, arXiv:cond-mat/0403409), while its gaps are usually too narrow, and its spin splittings have had only one test against measurement (Sakano et al., arXiv:1205.3005)."}, "notes": ["The bands, and so the gap, were made self-consistent with spin–orbit coupling, with no atom moved.", "The crystal has an inversion, which with time reversal keeps every level twofold, so no band's spins are split.", "Coordinates of k are in the reciprocal axes of the conventional cell.", "The remaining notes are on the crystal's structure and ground state.", "In our tests on compounds of Rh, Ir, Pd, Pt or Au with oxygen or a halogen, the gap in r²SCAN was typically 30 to 50% narrower than HSE06's, which may itself be too wide."], "values": {"r²SCAN_gap_without_the_coupling_eV": 2.54, "r²SCAN_gap_with_the_coupling_eV": 2.55, "valence_top_at": "zone-boundary point k = (0, 0, 0.5)", "conduction_bottom_at": "zone-boundary point k = (1, 0, −0.5)", "valence_spin_splitting_meV": 0, "valence_spin_splitting_coefficient_α_eV_Å": 0, "conduction_spin_splitting_meV": 0, "conduction_spin_splitting_coefficient_α_eV_Å": 0}, "structure": {"cell": {"a": 15.597, "b": 11.328, "c": 5.031, "beta": 107.85}, "sites": [["Ba", "2a", 0, 0, 0], ["Ba", "4i", 0.2773, 0, 0.2553], ["Pd", "2b", 0, 0.5, 0], ["Al", "4h", 0, 0.3651, 0.5], ["Al", "8j", 0.1357, 0.287, 0.1647], ["Al", "8j", 0.147, 0.14, 0.6605], ["O", "4i", 0.1066, 0, 0.5331], ["O", "4i", 0.436, 0, 0.5967], ["O", "8j", 0.0702, 0.3753, 0.8817], ["O", "8j", 0.0855, 0.2553, 0.4344], ["O", "8j", 0.138, 0.1518, 0.999], ["O", "8j", 0.2387, 0.3563, 0.3085]], "relaxed_in": "r²SCAN", "starting_structure": "a guess, made by putting other elements into another crystal's structure, and relaxing or resizing it with learned potentials"}, "ground_state": {"method": "r²SCAN", "program": "dft", "energy_above_hull_meV_per_atom": 0, "magnetic_order": "none"}, "notes_on_the_results": {"notes": ["Without the coupling, neither edge is a threefold level that lies clear of the other bands, so no split-off energy is given."]}, "run_times": {"this_property": ["r²SCAN+SOC single point with band energies (34 atoms, 24 k-points, with a search for the band edges over many further k-points): 32 s on 16 vCPUs (AMD EPYC)."]}}